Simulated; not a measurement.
{"formula": "Mg3RhAu2In3", "space_group": "P-62m", "property": "phonon-limited electrical resistivity", "method": {"name": "Harmonic phonons and their coupling to the electrons by linear response in PBEsol, with spin–orbit coupling, and then the Boltzmann equation, whose result our own script scales to the converged plasma energy", "program": "dft", "known_error": "In our tests on 16 heavy metals it gave 0.6 to 1.3 times the measured resistivities, and typically 0.85 times."}, "notes": ["The mesh of phonons stands for a supercell 13 Å wide. The electrons' smearing of 0.4 eV, with which the phonons were calculated, can hide a weak charge-density wave. For the sums over the Fermi surface, the phonons and their coupling were interpolated onto a much denser mesh.", "The resistivity that is given without an axis is the inverse of the conductivity's mean over directions, the mean free path is a mean too, and the plasma energy a root mean square.", "The mean free path isn't scaled to the converged plasma energy, and its convergence with the mesh for the Fermi surface wasn't checked. With an eighth of the points on the mesh for the Fermi surface, the resistivity comes out within 1%, and the wire's differs by under 1%. The full mesh's density of states is within 3% of the converged one. The phonons' own mesh wasn't refined.", "In our tests on 19 superconductors, which were without spin–orbit coupling, λ in PBEsol missed the value inferred from experiment by a factor of 1.4 on average.", "It's in PBEsol since we don't run r²SCAN's linear response with spin–orbit coupling."], "caution": "Some of these results are doubtful; see the notes after them.", "structure": {"cell": {"a": 7.69, "c": 3.395}, "sites": [["Mg", "3f", 0.3836, 0, 0], ["Rh", "1a", 0, 0, 0], ["Au", "2d", "1/3", "2/3", 0.5], ["In", "3g", 0.7264, 0, 0.5]], "relaxed_in": "r²SCAN", "starting_structure": "a calculated one from the Alexandria database"}, "values": {"resistivity_300K_microohm_cm": 18, "resistivity_by_axis_300K_microohm_cm": {"a": 15, "c": 29}, "resistivity_rise_300K_percent_per_K": 0.35, "resistivity_77K_microohm_cm": 3.6, "resistivity_of_8nm_wire_along_best_of_three_axes_300K_microohm_cm": 30, "current_weighted_mean_free_path_300K_nm": 11, "drude_lifetime_300K_fs": 11, "electronic_thermal_conductivity_by_wiedemann_franz_300K_W_per_m_K": 41, "plasma_energy_eV": 4.9, "plasma_energy_by_axis_eV": {"a": 5.2, "c": 4.1}, "root_mean_square_fermi_speed_1e6_m_per_s": 0.71, "states_of_both_spins_at_fermi_level_per_eV_per_atom": 0.35, "electron_phonon_coupling_lambda": 0.38, "transport_electron_phonon_coupling": 0.38, "phonon_energy_below_which_half_of_the_transport_coupling_lies_meV": 7.8, "phonon_energy_below_which_half_of_the_resistivity_at_77K_lies_meV": 6.3}, "ground_state": {"method": "r²SCAN", "program": "dft", "energy_above_hull_meV_per_atom": 10, "magnetic_order": "none"}, "notes_on_the_results": {"notes": ["The values aren't for the structure given, but for the one to which it relaxes again in PBEsol without spin–orbit coupling, where its volume is 1.7% smaller.", "In μΩ cm, the resistivity is 1207 times the transport coupling, λ_tr, over the square of the plasma energy in eV, times 0.98 for how fully 300 K excites the phonons, and times 0.94 for the rest: the current favours the states that scatter least, and the bands change within kT of the Fermi level. The rise with temperature and the value at 77 K are by Ziman's formula, which at 77 K lay 10 to 80% above the full Boltzmann equation in our tests.", "The wire is a square one along a, the best of three directions at right angles, whose walls scatter every electron diffusely. Wires in other directions may differ: in our two tests on cubic metals, they gave up to 7% more in NiAl, and about twice as much in ReO₃."]}, "run_times": {"this_property": ["PBEsol single point, 2 runs (9 atoms): 8 s (63 k-points) and 22 s (735 k-points) on 4 vCPUs (Intel Xeon).", "PBEsol relaxation (9 atoms, 275 k-points, 6 steps): 27 s on 4 vCPUs (Intel Xeon).", "PBEsol+SOC DFPT electron–phonon coupling with its ground state, Boltzmann resistivity and Eliashberg equations (9 atoms, 128 k-points, 16-point q-mesh, 3,456-point fine k- and q-mesh): 19 min on 60 vCPUs (Intel Xeon).", "Together these used 19 vCPU-hours."]}}